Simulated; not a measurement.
{"formula": "Mn2Co4Ga2C", "space_group": "I4/mmm", "property": "orbital make-up of the electronic states", "method": {"name": "r²SCAN, with Löwdin's projections of the states", "program": "our DFT code", "known_error": "In our tests on 61 crystals, our DFT code and VASP agreed within 0.05 eV on a centre and 1 point on a share nine times in ten, but another choice of orbitals often changes a share by 10 to 60% of itself, and typically moves a centre by 0.1 eV, or by 0.3 for an early metal's d and 0.7 for a metal's p."}, "notes": ["Our DFT code projects the states on free atoms' orbitals, made orthogonal by Löwdin's method, and our own script averages over energy, so counts and shares are approximate.", "A shell's centre is the mean energy of the middle 80% of its filled states, over all its element's atoms, and its marks are the means around their 10% and 90% points. Its count includes its share of the bonds, so a formally empty shell has one too.", "Energies are from the Fermi level, and states are counted down to −12 eV, or −17 for Ga 4s, Ga 4p and C 2p. A shell may have gaps between its marks, so its centre is a mean and needn't be a level. Weight in a distant band can pull a mark far out, and the centre too.", "Densities of states are of both spins, and are converged to about 5%, except beside narrow peaks and in dips. Those at the Fermi level are averaged over about 0.1 eV, so beside a steep edge they take in its tail.", "The rest of the states lies in shells that aren't named, such as most elements' outer s, or in no orbital, as between the atoms. Most metals' empty p shells aren't projected on, so their neighbours' counts and shares take in part of that weight.", "The remaining notes are on the crystal's structure and ground state.", "r²SCAN puts the magnetic metals Cr, Fe and Co too low in energy beside many of their compounds, so one that has been made can seem unstable, most of all where that element is among its competing phases.", "r²SCAN can give a metal moments that are too large, or that the real one lacks, and can choose the wrong order."], "values": {"filled_shells": {"Mn 3d": {"electrons_per_atom": 5.7, "centre_eV": -2.69, "lower_mark_eV": -5.1, "upper_mark_eV": -1.0}, "Co 3d": {"electrons_per_atom": 7.8, "centre_eV": -2.23, "lower_mark_eV": -4.5, "upper_mark_eV": -0.8}, "Ga 4s": {"electrons_per_atom": 1.2, "centre_eV": -7.57, "lower_mark_eV": -9.4, "upper_mark_eV": -3.7}, "Ga 4p": {"electrons_per_atom": 2.5, "centre_eV": -3.98, "lower_mark_eV": -7.4, "upper_mark_eV": -1.7}, "C 2p": {"electrons_per_atom": 3.5, "centre_eV": -5.5, "lower_mark_eV": -7.5, "upper_mark_eV": -2.1}}, "states_at_the_fermi_level_per_eV_per_atom": 0.2, "mean_states_per_eV_per_atom_in_ranges_from_the_fermi_level": {"−1.5 to 0 eV": 0.94, "−0.3 to 0 eV": 0.24, "0 to 0.3 eV": 0.19, "0 to 1.5 eV": 0.53}, "shares_at_the_fermi_level_percent": {"Co 3d": 37, "Mn 3d": 29, "Ga 4p": 15, "C 2p": 7, "Ga 4s": 3, "the rest": 8}, "states_at_the_fermi_level_per_eV_per_atom_of_its_element": {"Mn 3d": 0.26, "Co 3d": 0.17, "Ga 4s": 0.025, "Ga 4p": 0.14, "C 2p": 0.13}}, "structure": {"cell": {"a": 5.575, "c": 6.509}, "sites": [["Mn", "4e", 0, 0, 0.2889], ["Co", "8h", 0.2439, 0.2439, 0], ["Ga", "4d", 0, 0.5, 0.25], ["C", "2a", 0, 0, 0]], "relaxed_in": "r²SCAN", "starting_structure": "a calculated one from the Alexandria database"}, "ground_state": {"method": "r²SCAN", "program": "our DFT code", "energy_above_hull_meV_per_atom": 37, "magnetic_order": "ferromagnetic"}, "notes_on_the_results": {"notes": ["Within 1.5 eV of the Fermi level the density of states, per eV and atom and averaged over about 0.1 eV, is highest (1.59) at the lower end of that range. Within 1.5 eV of the Fermi level it is lowest (0.19) at +0.15 eV."]}, "run_times": {"this_property": ["Our DFT code, r²SCAN single point with density of states (9 atoms, 9×9×9 k-mesh, 17×17×17 k-mesh for the density of states, spin-polarised): 40 s on 16 vCPUs (AMD EPYC)."]}}